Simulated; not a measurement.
{"formula": "LaIn2GaI6", "space_group": "R3", "property": "electric field gradients and quadrupole couplings", "method": {"name": "r²SCAN+rVV10", "program": "dft", "known_error": "In our tests on 74 crystals, 83 quadrupole couplings of various elements lay typically 10% from the measured ones, and within 25% four times in five, though small ones can be far off."}, "notes": ["The gradients are for atoms at rest. Vzz is the tensor's principal value of largest size. A coupling is the size of eQVzz/h, for the isotope's tabulated quadrupole moment Q (Stone, IAEA, INDC(NDS)-0833, 2021). A site's number counts its element's sites in the structure's order.", "Spin–orbit coupling is left out, which can move the gradients at and beside In and I. In our tests it moved some heavy elements' by next to nothing, and Bi's in Bi₂Se₃ by over half.", "The remaining notes are on the crystal's structure and ground state.", "The gap of a halide in r²SCAN+rVV10 is typically 25 to 35% too narrow, by our tests."], "structure": {"cell": {"a": 8.543, "c": 20.984}, "sites": [["La", "3a", 0, 0, 0], ["In", "3a", 0, 0, 0.2086], ["In", "3a", 0, 0, 0.6978], ["Ga", "3a", 0, 0, 0.4937], ["I", "9b", 0.0078, 0.3946, 0.2554], ["I", "9b", 0.0291, 0.6411, 0.7605]], "relaxed_in": "r²SCAN+rVV10", "starting_structure": "a calculated one from the Alexandria database"}, "values": {"sites": {"La": {"Vzz_1e21_V_per_m2": 1.21, "asymmetry": 0.0, "isotope": "139La", "quadrupole_coupling_size_MHz": 6.0, "highest_NQR_line_MHz": 1.29}, "In1": {"Vzz_1e21_V_per_m2": 0.75, "asymmetry": 0.0, "isotope": "115In", "quadrupole_coupling_size_MHz": 14.0, "highest_NQR_line_MHz": 2.33}, "In2": {"Vzz_1e21_V_per_m2": 0.61, "asymmetry": 0.0, "isotope": "115In", "quadrupole_coupling_size_MHz": 11.5, "highest_NQR_line_MHz": 1.91}, "Ga": {"Vzz_1e21_V_per_m2": 0.74, "asymmetry": 0.0, "isotope": "69Ga", "quadrupole_coupling_size_MHz": 3.06, "highest_NQR_line_MHz": 1.53}, "I1": {"Vzz_1e21_V_per_m2": -9.49, "asymmetry": 0.8, "Vzz_axis": "at 83° to its shortest bond (to La)", "isotope": "127I", "quadrupole_coupling_size_MHz": 158, "highest_NQR_line_MHz": 43.2}, "I2": {"Vzz_1e21_V_per_m2": -10.4, "asymmetry": 0.54, "Vzz_axis": "at 65° to its shortest bond (to La)", "isotope": "127I", "quadrupole_coupling_size_MHz": 173, "highest_NQR_line_MHz": 49.4}}}, "ground_state": {"method": "r²SCAN+rVV10", "program": "dft", "energy_above_hull_meV_per_atom": 103, "magnetic_order": "none"}, "notes_on_the_results": {"notes": ["By Löwdin's projections, I1's p orbital along the axis of Vzz holds 1.82 electrons, and the two across it 1.72 each on average; I2's p orbital along the axis of Vzz holds 1.82 electrons, and the two across it 1.71 each on average. These counts move charge from anions to cations, so they compare only between sites with like neighbours, and to about 0.03 electron. In our tests an imbalance of under 0.2 electron followed the gradient poorly."]}, "run_times": {"this_property": ["r²SCAN+rVV10 single point with electric field gradients (10 atoms, 98 k-points): 62 s on 4 vCPUs (Intel Xeon).", "r²SCAN+rVV10 single point (10 atoms, 98 k-points): 61 s on 4 vCPUs (Intel Xeon).", "Together these used 8.2 vCPU-minutes."]}}